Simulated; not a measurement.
{"formula": "Rb4La3BiS8", "space_group": "R-3m", "property": "refractive index and optical absorption", "method": {"name": "r²SCAN+rVV10 by independent particles, moved to HSE06's gap, without excitons, local fields, phonons or spin–orbit coupling", "program": "dft", "known_error": "In our tests on 54 crystals with direct gaps over 1.2 eV, it missed the refractive index measured below the gap by 3% on average, while Abbe numbers were about a quarter too high, and absorption near the edge was often only half the measured."}, "notes": ["If p, d or f levels of Bi form a band edge, spin–orbit coupling mixes them, which can brighten a weak or forbidden transition, though not one that parity forbids, and can shrink the spread between polarisations. r²SCAN+rVV10 misplaces the f levels of La, so the transitions from or to them are unreliable.", "The onsets share the error of HSE06's gap. In our tests on 56 compounds of Tl, Pb or Bi, HSE06 without spin–orbit coupling missed the measured gap by 0.5 eV on average, and was usually too wide.", "The remaining notes are on the crystal's structure and ground state.", "Without spin–orbit coupling, the gap in r²SCAN+rVV10 of a compound of Pb, Bi or Po can be far wider than the real one, as it is in PbTe and Bi₂Te₃.", "With spin–orbit coupling a gap in r²SCAN+rVV10 is usually too narrow, so it needn't be nearer the real one than the gap without."], "caution": "Some of these results are doubtful; see the notes after them.", "values": {"refractive_index_at_long_wavelengths": 2.25, "electronic_permittivity": 5.07, "refractive_index_at_589_nm": 2.38, "refractive_index_at_589_nm_by_polarisation": {"across c": 2.44, "along c": 2.26}, "birefringence_at_long_wavelengths": 0.14, "birefringence_at_589_nm": 0.181, "abbe_number": 13, "onset_of_direct_absorption_at_1_per_μm_eV": 3.72, "onset_above_band_gap_eV": 0.4, "onset_of_direct_absorption_at_10_per_μm_eV": 3.87, "direct_absorption_at_589_nm_per_μm": 0, "efficiency_of_an_ideal_solar_cell_0.5_μm_thick_by_direct_absorption_percent": 0.5}, "structure": {"cell": {"a": 8.513, "c": 22.819}, "sites": [["Rb", "3a", 0, 0, 0], ["Rb", "9e", 0.5, 0, 0], ["La", "9d", 0.5, 0, 0.5], ["Bi", "3b", 0, 0, 0.5], ["S", "6c", 0, 0, 0.2339], ["S", "18h", 0.1647, 0.8353, 0.5672]], "relaxed_in": "r²SCAN+rVV10", "starting_structure": "a calculated one from the Alexandria database"}, "ground_state": {"method": "r²SCAN+rVV10", "program": "dft", "energy_above_hull_meV_per_atom": 0, "magnetic_order": "none"}, "notes_on_the_results": {"notes": ["Every transition is moved up by 0.53 eV, which makes the least direct gap 3.63 eV, as in HSE06. The band gap in HSE06 is 3.31 eV, and without phonons nothing is absorbed between the two. The calculated cell is nearly 4 copies of a smaller one, whose bands it folds together, so the least direct gap here may be an indirect gap of that smaller cell.", "The transition across r²SCAN+rVV10's least direct gap, at Γ in this cell's folded zone, is weak: its Kane energy 2|p|²/m is 0.38 eV, as a mean over polarisations (0.54 across c and 0.06 along c). Several states lie at each end, and the Kane energy is summed over those at one end. The first transition at that point whose mean Kane energy is 1 eV or more lies 0.19 eV higher.", "Some polarisation reaches 1 per μm at 3.70 eV, and at 3.80 eV all of them do, a spread of 0.10 eV. By axis, it is first reached at 3.70 eV across c and 3.80 eV along c.", "Up to 11 eV, the mean ε₂, smoothed by 0.1 eV, has peaks of 8.5 at 4.5 eV, 8.9 at 5.2 eV, 6.1 at 7.9 eV and 2.3 at 10.3 eV.", "Spin–orbit coupling, which is left out, narrows the band gap by 0.43 eV, and may move the onsets by as much. A solar cell's efficiency could be far from this one."]}, "run_times": {"this_property": ["HSE06 single point with band energies (16 atoms, 25 k-points, bands at 5 k-points): 28 s on 16 vCPUs (AMD EPYC).", "r²SCAN+rVV10 single point with independent-particle optics (16 atoms, 50 k-points, 186 bands, k·p interpolation between the k-points): 2.1 min on 4 vCPUs (Intel Xeon).", "r²SCAN+rVV10 single point with independent-particle optics (16 atoms, 50 k-points, 1 k-point for the optics, 72 empty bands): 52 s on 4 vCPUs (Intel Xeon).", "Together these used 20 vCPU-minutes."]}}